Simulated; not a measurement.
{"formula": "ZrCu2P2", "space_group": "Cmcm", "property": "band gap", "method": {"name": "HSE06, without phonons or spin–orbit coupling", "program": "dft", "known_error": "In our tests HSE06 closed several narrow gaps, of up to 0.3 eV, and an optical one of 0.75 eV. A zero can also be false where the real crystal has a lower symmetry."}, "values": {"band_gap_eV": 0.0}, "structure": {"cell": {"a": 3.575, "b": 22.259, "c": 3.587}, "sites": [["Zr", "4c", 0, 0.1576, 0.25], ["Cu", "4c", 0, 0.5425, 0.25], ["Cu", "4c", 0, 0.9588, 0.25], ["P", "4c", 0, 0.3881, 0.25], ["P", "4c", 0, 0.7499, 0.25]], "relaxed_in": "r²SCAN", "starting_structure": "a calculated one from the Alexandria database"}, "ground_state": {"method": "r²SCAN", "program": "dft", "energy_above_hull_meV_per_atom": 79, "band_gap_eV": 0.0, "magnetic_order": "none"}, "notes_on_the_results": {"notes": ["The remaining notes are on the crystal's structure and ground state.", "The crystal lies 79 meV per atom above another structure of this formula, one from the Materials Project in space group P-3m1."]}, "run_times": {"this_property": ["HSE06 single point with band energies (10 atoms, 160 k-points, bands at 11 k-points): 36 s on 16 vCPUs (AMD EPYC)."]}}